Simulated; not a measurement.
{"title": "Selective deposition: binding and first reactions of Ru(tmm)(CO)₃ [tricarbonyl(trimethylenemethane)ruthenium] on bare Pt(111)", "notation": "A star marks what is bound to the surface. tmm is trimethylenemethane and CO is carbonyl.", "series": [{"series": "Selective deposition: Ru(tmm)(CO)₃ [tricarbonyl(trimethylenemethane)ruthenium] on each surface", "what_changes": "the surface"}, {"series": "Selective deposition: each precursor on bare Pt(111)", "what_changes": "the precursor"}], "method": {"slab": "The slab was cut from the bulk crystal, with 4 atomic layers. The lowest 2 are held at the bulk's places. For this record DFT relaxed all but the 32 held atoms of the slab's 64 (Pt₆₄), in a periodic cell of 11.10 by 11.10 Å at 120° (1.07 nm²) that is 27.5 Å high.", "dft": "Plane-wave PAW DFT, with a cutoff of 570 eV (around which the plane waves fade out), a 3×3 mesh of k-points centred on Γ, Gaussian smearing of 0.2 eV and a dipole correction. Each gas is one molecule in a box, at the same cutoff. Structures were converged on r²SCAN+rVV10's own forces, to 0.03 eV/Å unless a doubt says otherwise, by our optimiser, in which a learned potential only chooses the next point. Each energy is then a single point with a search for lower electronic states, magnetic ones included. The values in optB88-vdW, rev-vdW-DF2 and RPBE are such single points on r²SCAN+rVV10's structures, and not those methods' own minima or saddles. RPBE has no dispersion term, so can put a state that dispersion binds, as it does a large adsorbed molecule, far too high.", "search_for_poses": "Poses of the whole molecule were proposed by the learned potential PET-MAD-S 1.6.0 and another learned potential, from 240 starts and by brief heating. DFT relaxed 6 of the lowest. The bound state is the lowest that stayed whole, of those and of the reactions' own starts, and a lower one may exist.", "search_for_reactions": "The sorts of reaction were chosen by rule, from the molecule's groups and the face's sites. Each was searched with the potential PET-MAD (PET-MAD-S 1.6, learned from r²SCAN without spin), with D3(BJ) added, from many docked starts at a few sites of each kind and from the lowest poses, by climbing from half-made bonds and by driving them. DFT followed the likeliest paths of the likeliest sorts, going by their tops and by how firmly their products are held. A product is its own path's, and a lower one may lie at another site. A saddle has a negative curvature in DFT, and was followed down on both sides. No barrier was searched for between the gas, the bound state and a path's own start. A lower path, or another reaction altogether, may exist.", "warnings": "The optimiser's points go through the program's interface for dynamics, which can warn of a trajectory's energy whenever the search jumps to an unrelated structure. A real change of electronic state at a given structure shows against its single point, and is then listed as a doubt.", "states": "All of these are r²SCAN+rVV10's, unless a key names another method. An atom's number is its place in the cell, and a bonded neighbour is any atom within about 1.3 times the sum of the covalent radii, which at a saddle can be a mere contact. Energies count from the surface before the step, with any arriving gas far away. An imaginary wavenumber is from DFT's curvature along a direction that the optimiser's model gave, so its size is a lower limit. Where a molecule has no bound empty level, its LUMO is a state of its box. A d band's centre is taken from 10 eV below the Fermi level to 5 eV above. The dipole is the whole cell's, and is positive where its positive end is on top. Positions are those of the molecule and the atoms that hold it, with the vacuum along +z."}, "known_errors": ["This method's transition states missed our check against measurements: r²SCAN+rVV10 put 18 of 19, mostly of small molecules on silicon and metals, lower against the gas than experiments do, and was off by 0.38 eV on average (76% of their mean size, or 3.7 decades in a rate at 250 °C), and rev-vdW-DF2 by 0.30 eV (59%). A second check judged r²SCAN+rVV10's mean errors by pass marks that we fixed beforehand. Its measurements are mostly of small molecules, and its desorptions mostly of weakly bound ones, near 200 K. The 55 free-energy barriers to desorption from metals were 22% off, mostly too high, which passes, but is no better than guessing one value for all (rev-vdW-DF2 was 30% off, mostly too low, and misses). Without Au and Ag r²SCAN+rVV10's error is 32%, which would miss. The 31 on bare oxides and graphite were 18% off, which passes (rev-vdW-DF2 was 29% off, and misses). The 20 prefactors of desorption were 1.5 decades off, mostly too high, which only just passes, but is no better than guessing one value for all. The 16 free-energy barriers to a first reaction on metals were 26% off, mostly too low, which misses (rev-vdW-DF2 was 26% off, mostly too low, and misses). The 14 free-energy barriers to a layer's decomposition on metals were 51% off, mostly too high, which misses, and is no better than guessing one value for all (rev-vdW-DF2 was 50% off, and misses). The worst was four times too high, in a perfect layer that left its fragments no free site, and 3 more layers gave no value. The 10 chances that a precursor reacts at a collision were 4.2 decades off, too high in 8, which misses, and is no better than guessing one value for all (rev-vdW-DF2 was 4.0 decades off, too high in 8, and misses). About half of those references are our estimates from the dose that saturates a face, whereas the calculation is for its best site. The 12 chances that H₂ or CH₄ reacts at a collision with a metal were 1.6 decades off, too high in 12, which passes (rev-vdW-DF2 was 1.0 decades off, too high in 10, and passes). The 43 full layers' densities were 27% off, which misses. On metals the outcome was right for 42 of 43 molecules that react on heating, and 18 of 27 that leave whole, which misses. Another 5 of its slowest cases hadn't ended. No rate was checked for a precursor of Mo, Ru or Hf, on a native oxide, or for any precursor on a layer.", "In r²SCAN+rVV10, 39 bound states moved by 0.02 eV on average (1% of the binding), and by 0.2 eV at most. The tops of 34 fastest reactions moved by 0.11 eV (11% of the barrier): four were lower by 0.1 to 0.5 eV, and three were higher, the worst by 0.8 and 1.2 eV. Once a slower reaction's top fell by 0.5 eV, which made it the fastest. Both searches share their potentials and their rules for sites, so they can miss the same path.", "Outside the rates, energies are electronic ones, extrapolated to no smearing, with no zero-point, thermal or entropy terms and no spin–orbit coupling. They hold for this slab and coverage, and the slab's size wasn't varied for this case.", "The face is one ideal slab, without steps, defects or impurities other than any that its description names, and it carries one such molecule in each cell.", "These are calculated steps on ideal slabs, and no forecast of whether or where a film grows, even where the methods agree. A rule that we built on such steps called 22 of 50 published cases of selective deposition rightly (44%), where always saying “no selectivity” gets 25."], "doubts": ["Some of these results are doubtful; see the notes after them."], "binding": {"value": {"quantity": "adsorption energy, which is negative where it binds. With its sign turned it's the barrier to desorption, if none lies in the way of adsorption", "eV": {"r²SCAN+rVV10": -3.96, "optB88-vdW": -3.35, "rev-vdW-DF2": -3.3, "RPBE": -1.03}, "agreement": "The slab's 3 methods with dispersion agree on the sign, and span 0.66 eV, or 17% of r²SCAN+rVV10's value. RPBE, without dispersion, has the same sign as r²SCAN+rVV10."}, "relaxed_poses_above_the_lowest_in_r²SCAN+rVV10_eV": "0.00, 0.35, 0.93, 0.98, 0.98, 1.06. These are the relaxations' own energies, before any search for a lower magnetic state.", "held_by": "4 bonds between its C and the face's Pt and 4 bonds between its Ru and the face's Pt", "shortest_distances_Å": {"its C to the face's Pt": 2.03, "its Ru to the face's Pt": 2.57}, "its_most_stretched_bond": "Ru–C, by 75%", "states": {"the surface alone": {"bonded_neighbours_Å": {"Pt49": "9 Pt at 2.78 to 2.79", "Pt60": "9 Pt at 2.77 to 2.79"}, "bader_charges_e": {"Pt49": -0.05, "Pt60": -0.05}, "work_function_eV": 5.82, "d_band_centres_from_the_fermi_level_eV": {"Pt49": -2.43, "Pt60": -2.43}, "dipole_e_Å": 0.0}, "the free molecule": {"bonded_neighbours_Å": {"Ru65": "C78 1.91, C76 1.91, C80 1.91, C67 2.08, C66 2.24, C69 2.24, C68 2.24", "C78": "O79 1.14, Ru65 1.91", "C80": "O81 1.14, Ru65 1.91"}, "bader_charges_e": {"Ru65": 0.9, "C78": 1.01, "C80": 1.01}, "homo_lumo_gap_eV": {"r²SCAN+rVV10": 5.03}}, "the bound molecule": {"bonded_neighbours_Å": {"Pt49": "C78 2.05, 9 Pt at 2.79 to 3.00, Ru65 2.95", "Pt60": "C80 2.03, 9 Pt at 2.80 to 2.93, Ru65 2.87", "Ru65": "C76 1.86, C80 2.05, C78 2.06, C66 2.29, Pt64 2.57, Pt61 2.58, Pt60 2.87, Pt49 2.95", "C78": "O79 1.17, Pt49 2.05, Ru65 2.06", "C80": "O81 1.17, Pt60 2.03, Ru65 2.05"}, "bader_charges_e": {"Pt49": 0.05, "Pt60": 0.03, "Ru65": 0.75, "C78": 0.92, "C80": 0.92, "sum over the atoms from the gas": 0.16}, "work_function_eV": 5.42, "dipole_e_Å": 0.23}}, "vibrations": {"method": "r²SCAN+rVV10, harmonic, with imaginary wavenumbers written as negative", "moving_atoms": "C7H6O3Ru", "zero_point_energy_less_the_reactants_eV": -0.01, "wavenumbers_per_cm": [3187, 3138, 3109, 3096, 3022, 3011, 2044, 1890, 1859, 1494, 1471, 1433, 1338, 1315, 1107, 1072, 1059, 1023, 1016, 913, 863, 808, 785, 719, 679, 569, 539, 534, 512, 494, 478, 457, 448, 413, 407, 384, 374, 352, 301, 230, 225, 184, 178, 156, 118, 110, 91, 85, 69, 55, 52]}, "positions_Å": "Pt49 -0.04 6.42 13.08; Pt57 -5.55 6.46 12.97; Pt60 -4.07 4.03 13.02; Pt62 -4.13 8.88 12.96; Ru65 -2.13 5.21 14.77; C66 -3.28 6.57 16.22; C67 -4.23 7.26 15.42; C68 -5.52 6.68 15.06; C69 -4.01 8.66 15.03; H70 -2.50 7.18 16.66; H71 -3.70 5.81 16.87; H72 -6.33 7.39 15.23; H73 -5.73 5.72 15.52; H74 -4.85 9.28 15.35; H75 -3.06 9.07 15.38; C76 -1.32 4.12 16.04; O77 -0.78 3.41 16.77; C78 -0.54 6.48 15.07; O79 0.00 7.07 15.92; C80 -3.80 4.04 15.03; O81 -4.43 3.53 15.87"}, "reactions": [{"sort": "scission of one of its C–H bonds", "equation": "Ru(tmm)(CO)₃ → C₇H₅O₃Ru* + H*, by C–H scission", "reacting_bonds": {"where_the_path's_search_began": "at a C bonded to one C, two H and one Ru, over one Pt atom", "bonds_to_break": ["C69–H74"], "pairs_that_the_search_drew_together": ["H74–Pt62", "C69–Pt62"]}, "outcome": "One saddle was found on the path.", "doubts": ["Some of these results are doubtful; see the notes after them."], "values": [{"quantity": "barrier, from the bound molecule to the highest saddle", "eV": {"r²SCAN+rVV10": 0.94, "optB88-vdW": 1.14, "rev-vdW-DF2": 0.97, "RPBE": 1.15}, "agreement": "The slab's 3 methods with dispersion span 0.20 eV, or 21% of r²SCAN+rVV10's value."}, {"quantity": "energy of the highest saddle, from the reactants apart", "eV": {"r²SCAN+rVV10": -3.03, "optB88-vdW": -2.21, "rev-vdW-DF2": -2.33, "RPBE": 0.12}, "agreement": "The slab's 3 methods with dispersion agree on the sign, and span 0.82 eV, or 27% of r²SCAN+rVV10's value. RPBE, without dispersion, has the opposite sign to r²SCAN+rVV10."}, {"quantity": "reaction energy with all the products on the surface, from the reactants apart", "eV": {"r²SCAN+rVV10": -3.61, "optB88-vdW": -2.78, "rev-vdW-DF2": -2.88, "RPBE": -0.46}, "agreement": "The slab's 3 methods with dispersion agree on the sign, and span 0.83 eV, or 23% of r²SCAN+rVV10's value. RPBE, without dispersion, has the same sign as r²SCAN+rVV10."}], "states": [{"state": "the path's start", "is": "a minimum", "energy_eV": -3.29, "lengths_Å": {"C69–H74": 1.12, "H74–Pt62": 2.06, "C69–Pt62": 2.68}, "bonded_neighbours_Å": {"Pt62": "9 Pt at 2.61 to 2.96", "C69": "H75 1.09, H74 1.12, C67 1.46, Pt61 2.15", "H74": "C69 1.12"}, "bader_charges_e": {"Pt62": -0.02, "C69": -0.09, "H74": 0.03, "sum over the atoms from the gas": 0.13}, "work_function_eV": 5.27, "dipole_e_Å": 0.32, "other_bonds_since_the_reactants": "Pt49–Ru65, Pt49–C78, Pt57–C68, Pt60–Ru65, Pt60–C80, Pt61–Ru65, Pt61–C69 and Pt64–Ru65 formed, and Ru65–C68 and Ru65–C69 parted"}, {"state": "the saddle", "is": "a saddle", "energy_eV": -3.03, "lengths_Å": {"C69–H74": 1.53, "H74–Pt62": 1.61, "C69–Pt62": 2.14}, "imaginary_wavenumber_per_cm": 747, "bonded_neighbours_Å": {"Pt62": "H74 1.61, C69 2.14, 9 Pt at 2.65 to 3.01", "C69": "H75 1.09, C67 1.46, Pt61 2.12, Pt62 2.14", "H74": "Pt62 1.61"}, "bader_charges_e": {"Pt62": 0.05, "C69": -0.18, "H74": 0.07, "sum over the atoms from the gas": 0.1}, "work_function_eV": 5.31, "dipole_e_Å": 0.3, "other_bonds_since_the_reactants": "Pt49–Ru65, Pt49–C78, Pt57–C68, Pt60–Ru65, Pt60–C80, Pt61–Ru65, Pt61–C69 and Pt64–Ru65 formed, and Ru65–C67, Ru65–C68 and Ru65–C69 parted"}, {"state": "the path's end", "is": "a minimum", "energy_eV": -3.61, "lengths_Å": {"C69–H74": 2.92, "H74–Pt62": 1.76, "C69–Pt62": 2.04}, "bonded_neighbours_Å": {"Pt62": "H74 1.76, C69 2.04, 9 Pt at 2.66 to 3.01", "C69": "H75 1.09, C67 1.46, Pt62 2.04, Pt61 2.10", "H74": "Pt63 1.72, Pt62 1.76"}, "bader_charges_e": {"Pt62": 0.11, "C69": -0.16, "H74": -0.01, "sum over the atoms from the gas": 0.03}, "work_function_eV": 5.35, "dipole_e_Å": 0.27, "other_bonds_since_the_reactants": "Pt49–Ru65, Pt49–C78, Pt57–C68, Pt60–Ru65, Pt60–C80, Pt61–Ru65, Pt61–C69, Pt63–H74 and 1 more formed, and Ru65–C68 and Ru65–C69 parted"}], "positions_Å": {"the saddle": "Pt49 -0.09 6.41 13.11; Pt57 -5.65 6.42 12.96; Pt60 -4.14 4.02 13.00; Pt61 -2.87 6.66 12.78; Pt62 -4.30 8.97 12.95; Ru65 -2.25 5.09 14.81; C66 -3.26 6.32 16.43; C67 -3.96 6.87 15.33; C68 -5.38 6.56 15.01; C69 -3.30 7.86 14.48; H70 -2.45 6.89 16.86; H71 -3.81 5.68 17.11; H72 -5.99 7.42 15.28; H73 -5.76 5.67 15.52; H74 -4.24 9.06 14.56; H75 -2.43 8.32 14.93; C76 -1.47 3.91 16.03; O77 -0.97 3.17 16.75; C78 -0.56 6.28 15.10; O79 0.02 6.78 15.98; C80 -3.93 3.91 15.00; O81 -4.57 3.37 15.82", "the path's end": "Pt49 -0.07 6.39 13.11; Pt57 -5.62 6.41 12.97; Pt60 -4.11 4.00 12.99; Pt61 -2.84 6.63 12.74; Pt62 -4.23 8.89 13.04; Pt63 -5.56 11.23 12.89; Ru65 -2.25 5.10 14.82; C66 -3.25 6.33 16.46; C67 -3.94 6.84 15.34; C68 -5.35 6.52 15.02; C69 -3.26 7.78 14.46; H70 -2.43 6.90 16.88; H71 -3.80 5.69 17.15; H72 -5.96 7.39 15.30; H73 -5.74 5.64 15.52; H74 -4.87 10.18 14.05; H75 -2.40 8.27 14.92; C76 -1.48 3.92 16.04; O77 -0.99 3.19 16.77; C78 -0.54 6.27 15.10; O79 0.06 6.76 15.97; C80 -3.92 3.90 15.00; O81 -4.55 3.35 15.81"}, "notes_on_the_results": {"doubts": ["The program warned of the electronic state or energy of the surface before the step (unconfirmed nonmagnetic state).", "The program warned of the electronic state or energy of the path's start (unconfirmed nonmagnetic state).", "The program warned of the electronic state or energy of the saddle (unconfirmed nonmagnetic state).", "The program warned of the electronic state or energy of the path's end (unconfirmed nonmagnetic state)."]}}, {"sort": "scission of its Ru–CO bond", "equation": "Ru(tmm)(CO)₃ → Ru(tmm)(CO)₂* + CO*", "reacting_bonds": {"where_the_path's_search_began": "with the molecule's Ru brought to a Pt atom bonded to nine Pt, and its C to a Pt atom bonded to nine Pt", "bonds_to_break": ["Ru65–C78"], "pairs_that_the_search_drew_together": ["Ru65–Pt64", "C78–Pt49"]}, "outcome": "One saddle was found on the path. The product has a lower form, which a learned potential found and DFT relaxed, and the way to it wasn't calculated. The reaction energy is that form's.", "doubts": ["Some of these results are doubtful; see the notes after them."], "values": [{"quantity": "barrier, from the bound molecule to the highest saddle", "eV": {"r²SCAN+rVV10": 0.27, "optB88-vdW": 0.32, "rev-vdW-DF2": 0.31, "RPBE": 0.25}, "agreement": "The slab's 3 methods with dispersion span 0.05 eV, or 19% of r²SCAN+rVV10's value."}, {"quantity": "energy of the highest saddle, from the reactants apart", "eV": {"r²SCAN+rVV10": -3.7, "optB88-vdW": -3.03, "rev-vdW-DF2": -2.99, "RPBE": -0.78}, "agreement": "The slab's 3 methods with dispersion agree on the sign, and span 0.71 eV, or 19% of r²SCAN+rVV10's value. RPBE, without dispersion, has the same sign as r²SCAN+rVV10."}, {"quantity": "reaction energy with all the products on the surface, from the reactants apart", "eV": {"r²SCAN+rVV10": -3.88, "optB88-vdW": -3.24, "rev-vdW-DF2": -3.17, "RPBE": -1.19}, "agreement": "The slab's 3 methods with dispersion agree on the sign, and span 0.71 eV, or 18% of r²SCAN+rVV10's value. RPBE, without dispersion, has the same sign as r²SCAN+rVV10."}], "states": [{"state": "the saddle", "is": "a saddle", "energy_eV": -3.7, "lengths_Å": {"Ru65–C78": 2.7, "Ru65–Pt64": 2.59, "C78–Pt49": 1.87}, "imaginary_wavenumber_per_cm": 151, "bonded_neighbours_Å": {"Pt49": "C78 1.87, 9 Pt at 2.82 to 2.98", "Pt64": "Ru65 2.59, 9 Pt at 2.69 to 3.03", "Ru65": "C76 1.85, C80 1.92, C66 2.25, Pt61 2.58, Pt64 2.59, Pt60 2.81", "C78": "O79 1.15, Pt49 1.87"}, "bader_charges_e": {"Pt49": 0.1, "Pt64": -0.12, "Ru65": 0.7, "C78": 1.04, "sum over the atoms from the gas": 0.17}, "work_function_eV": 5.38, "dipole_e_Å": 0.25, "other_bonds_since_the_reactants": "Pt57–C68, Pt60–Ru65, Pt60–C80, Pt61–Ru65 and Pt62–C69 formed, and Ru65–C67, Ru65–C68 and Ru65–C69 parted"}, {"state": "the settled product", "bonded_neighbours_Å": {"Pt49": "9 Pt at 2.75 to 2.84", "Pt64": "Ru65 2.63, 9 Pt at 2.73 to 2.86", "Ru65": "C76 1.83, C80 1.84, C66 2.24, Pt61 2.61, Pt64 2.63, Pt60 2.80", "C78": "O79 1.14, Pt54 1.83"}, "bader_charges_e": {"Pt49": -0.06, "Pt64": -0.11, "Ru65": 0.75, "C78": 1.14}, "work_function_eV": 5.14, "dipole_e_Å": 0.39}], "notes_on_the_results": {"doubts": ["The program warned of the electronic state or energy of the surface before the step (unconfirmed nonmagnetic state).", "The program warned of the electronic state or energy of the path's start (unconfirmed nonmagnetic state).", "The program warned of the electronic state or energy of the saddle (unconfirmed nonmagnetic state).", "The program warned of the electronic state or energy of the path's end (unconfirmed nonmagnetic state).", "The program warned of the electronic state or energy of the settled product (unconfirmed nonmagnetic state)."]}}], "other_sorts_that_were_searched": [{"sort": "scission of its Ru–tmm bond", "equation": "Ru(tmm)(CO)₃ → Ru(CO)₃* + tmm*", "outcome": "The potential ranked it behind those above, so DFT didn't follow it."}], "rates": {"about": "Rates are by transition-state theory, from each named method's energies on r²SCAN+rVV10's structures, with a value for each temperature. The spread is the range of the methods' logarithms. rev-vdW-DF2 and optB88-vdW are close kin, so their agreement shows little. Gases are ideal, with their translation, rigid rotation, symmetry number and spin. Calculated vibrations are r²SCAN+rVV10's harmonic ones, of the whole molecule and of the surface's light atoms that it engages. A small imaginary one counts as real, and any under 50 cm⁻¹ is raised to that. Estimated vibrations come from a rule of ours, which turns a gas's rigid motions into soft vibrations and is fitted to calculated ones, so their prefactors are only typical ones. On 919 calculated states, most of them outside that fit, it misses the free energy's thermal part by 12% on average (about 13-fold in a rate at 280 °C), and by far more with bulky ligands, so it's shifted to match a like calculated state where there is one. Every site is taken to cover 0.2 nm², to match the calculated one, to ignore its neighbours and to trap each molecule that strikes it while it's empty. Desorption follows from that by detailed balance. “At once” marks a constant over kT/h, about 10¹³ s⁻¹, where this theory fails and no spread is given. A reaction's rate is how fast an unreacted site is converted for good, if that were its only reaction. A product can fall back until its by-product leaves, or until a further step uses it up, which is assumed to take a second. Only the time that a site spends unreacted is counted, so a rate can exceed that step's. An H atom that splits off an arriving molecule on a metal is assumed not to return. The rate includes the wait for a molecule, so it can't exceed the collisions, and methods that all reach that limit may still differ on the barrier. Tunnelling, other conformers and a weakly bound molecule's free gliding are left out, so the spread isn't the whole error. These are single steps on an ideal face, and not rates of growth.", "celsius": [150, 250, 350, 450], "gas_pressure_Pa": 10, "log10_collisions_with_a_site_per_second": [4.2, 4.2, 4.1, 4.1], "the_whole_molecule": {"vibrations": "calculated", "entropy_of_adsorption_J_per_mol_K_at_250_C_and_1_bar": -216, "desorption": {"log10_prefactor_per_second_at_250_C": 19.2, "arrhenius_activation_energy_eV_at_250_C": {"r²SCAN+rVV10": 3.91, "rev-vdW-DF2": 3.25, "optB88-vdW": 3.29}, "log10_rate_constant_per_second": {"r²SCAN+rVV10": [-27.4, -18.4, -12.4, -8.1], "rev-vdW-DF2": [-19.5, -12.0, -7.0, -3.4], "optB88-vdW": [-20.0, -12.5, -7.4, -3.8], "spread": [7.9, 6.4, 5.4, 4.7]}}, "log10_share_of_sites_taken_if_it_did_not_react": {"r²SCAN+rVV10": [0.0, 0.0, 0.0, 0.0], "rev-vdW-DF2": [0.0, 0.0, 0.0, 0.0], "optB88-vdW": [0.0, 0.0, 0.0, 0.0], "spread": [0.0, 0.0, 0.0, 0.0]}}, "reactions": [{"equation": "Ru(tmm)(CO)₃ → C₇H₅O₃Ru* + H*, by C–H scission", "note": "By r²SCAN+rVV10 at 150 °C its H could return within a second, so its rate holds only if that H is carried off.", "vibrations": "calculated and estimated", "over_its_transition_state_from_the_bound_molecule": {"log10_prefactor_per_second_at_250_C": 13.4, "arrhenius_activation_energy_eV_at_250_C": {"r²SCAN+rVV10": 0.87, "rev-vdW-DF2": 0.91, "optB88-vdW": 1.07}, "log10_rate_constant_per_second": {"r²SCAN+rVV10": [3.0, 5.0, 6.4, 7.4], "rev-vdW-DF2": [2.6, 4.7, 6.1, 7.1], "optB88-vdW": [0.6, 3.1, 4.7, 6.0], "spread": [2.4, 1.9, 1.7, 1.4]}}, "log10_reverse_rate_constant_per_second": {"r²SCAN+rVV10": [5.1, 6.3, 7.2, 7.8], "rev-vdW-DF2": [5.4, 6.5, 7.4, 8.0], "optB88-vdW": [5.1, 6.4, 7.2, 7.8], "spread": [0.3, 0.2, 0.2, 0.2]}, "log10_chance_that_a_colliding_molecule_reacts_before_it_leaves": {"r²SCAN+rVV10": [0.0, 0.0, 0.0, 0.0], "rev-vdW-DF2": [0.0, 0.0, 0.0, 0.0], "optB88-vdW": [0.0, 0.0, 0.0, 0.0], "spread": [0.0, 0.0, 0.0, 0.0]}, "log10_rate_per_site_per_second_if_it_were_the_only_reaction": {"r²SCAN+rVV10": [3.0, 4.1, 4.1, 4.1], "rev-vdW-DF2": [2.6, 4.0, 4.1, 4.1], "optB88-vdW": [0.6, 3.1, 4.0, 4.1], "spread": [2.4, 1.0, 0.1, 0.0]}}, {"equation": "Ru(tmm)(CO)₃ → Ru(tmm)(CO)₂* + CO*", "note": "By r²SCAN+rVV10 at 150 °C its product mostly falls back, so its rate rests on the assumed further step, and would be higher if that is quicker, as when its parts move apart on the metal or one of them desorbs.", "vibrations": "calculated", "over_its_transition_state_from_the_bound_molecule": {"log10_prefactor_per_second_at_250_C": 13.4, "log10_rate_constant_per_second": {"r²SCAN+rVV10": [10.4, 10.9, 11.3, 11.6], "rev-vdW-DF2": [9.9, 10.6, 11.0, 11.4], "optB88-vdW": [9.8, 10.5, 10.9, 11.3], "spread": [0.6, 0.4, 0.4, 0.3]}}, "log10_rate_per_site_per_second_if_it_were_the_only_reaction": {"r²SCAN+rVV10": [0.7, 0.9, 1.1, 1.2], "rev-vdW-DF2": [0.1, 0.4, 0.7, 0.8], "optB88-vdW": [0.4, 0.7, 0.9, 1.0], "spread": [0.6, 0.5, 0.4, 0.4]}}]}, "notes_on_the_results": {"doubts": ["The bound molecule has a bond far longer than in the gas (Ru–C, by 75%), so it's only loosely called whole. Its binding, and the barriers that count from it, are those of a molecule that has already opened or partly come apart.", "The program warned of the electronic state or energy of the surface alone (unconfirmed nonmagnetic state).", "The program warned of the electronic state or energy of the bound molecule (unconfirmed nonmagnetic state)."]}, "run_times": ["placing of the adsorbate's starts, by geometry alone: 4 s on 4 vCPUs (AMD EPYC).", "relaxations with a learned potential, and not DFT, 2 runs (81 atoms): 2 to 32 s each on one shared H100.", "anneals by molecular dynamics, and relaxations with a learned potential, and not DFT, 3 runs (81 atoms): 34 to 71 s each on one shared H100.", "search for poses with the learned potential PET-MAD-S 1.6.0 and D3 (81 atoms): 761 s on 16 vCPUs (AMD EPYC).", "r²SCAN+rVV10 relaxation, with the learned potential PET-MAD choosing the steps, 9 runs (64 to 81 atoms): 112 to 690 s each on 16 vCPUs (AMD EPYC, Intel Xeon).", "r²SCAN+rVV10 single point, with a search for lower electronic states, 10 runs (64 to 81 atoms): 1,765 to 6,497 s each on 16 vCPUs (AMD EPYC, Intel Xeon).", "r²SCAN+rVV10 relaxation of a molecule in the DFT code, with the learned potential PET-MAD choosing the steps (17 atoms): 77 s on 8 vCPUs (AMD EPYC).", "r²SCAN+rVV10 single point of a molecule in the DFT code, with a search for lower electronic states (17 atoms): 88 s on 8 vCPUs (AMD EPYC).", "search for the step's paths with the learned potential PET-MAD and D3(BJ), 3 runs (81 atoms): 2,365 to 4,692 s each on 16 vCPUs (Intel Xeon).", "r²SCAN+rVV10 search for saddles and their ends in the DFT code, with the learned potential PET-MAD choosing the steps, 2 runs (81 atoms): 1,248 to 2,845 s each on 32 vCPUs (AMD EPYC, Intel Xeon).", "rev-vdW-DF2 single point, with a search for lower electronic states, 3 runs (64 to 81 atoms): 295 to 614 s each on 16 vCPUs (AMD EPYC).", "optB88-vdW single point, with a search for lower electronic states, 3 runs (64 to 81 atoms): 292 to 1,504 s each on 16 vCPUs (AMD EPYC, Intel Xeon).", "RPBE single point, with a search for lower electronic states, 3 runs (64 to 81 atoms): 306 to 911 s each on 16 vCPUs (AMD EPYC).", "rev-vdW-DF2 single point of a molecule in the DFT code, with a search for lower electronic states (17 atoms): 53 s on 8 vCPUs (Intel Xeon).", "optB88-vdW single point of a molecule in the DFT code, with a search for lower electronic states (17 atoms): 62 s on 8 vCPUs (Intel Xeon).", "RPBE single point of a molecule in the DFT code, with a search for lower electronic states (17 atoms): 55 s on 8 vCPUs (Intel Xeon).", "rev-vdW-DF2 single points on 3 structures in the DFT code, with a search for lower electronic states, 2 runs (81 atoms): 3,604 to 4,489 s each on 16 vCPUs (Intel Xeon).", "optB88-vdW single points on 3 structures in the DFT code, with a search for lower electronic states, 2 runs (81 atoms): 2,061 to 5,179 s each on 16 vCPUs (Intel Xeon).", "RPBE single points on 3 structures in the DFT code, with a search for lower electronic states, 2 runs (81 atoms): 2,400 to 2,833 s each on 16 vCPUs (Intel Xeon).", "r²SCAN+rVV10 force constants by finite differences in the DFT code, 12 runs (81 atoms): 1,621 to 5,054 s each on 16 vCPUs (AMD EPYC, Intel Xeon).", "r²SCAN+rVV10 force constants by finite differences in the DFT code (17 atoms): 1,204 s on 8 vCPUs (Intel Xeon)."]}